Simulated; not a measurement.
{"formula": "SrCd2Br6·8H2O", "space_group": "P2_12_12", "property": "electric field gradients and quadrupole couplings", "method": {"name": "r²SCAN+rVV10", "program": "dft", "known_error": "In our tests on 74 crystals, 83 quadrupole couplings of various elements lay typically 10% from the measured ones, and within 25% four times in five, though small ones can be far off."}, "notes": ["The gradients are for atoms at rest. Vzz is the tensor's principal value of largest size. A coupling is the size of eQVzz/h, for the isotope's tabulated quadrupole moment Q (Stone, IAEA, INDC(NDS)-0833, 2021). A site's number counts its element's sites in the structure's order.", "Our tests had no ²H. Where water or a CH₃, NH₃ or NH₄ group turns, a measured coupling is an average, and can be far smaller.", "The remaining notes are on the crystal's structure and ground state.", "The gap in r²SCAN+rVV10 is typically 20 to 30% too narrow, by our tests."], "caution": "Some of these results are doubtful; see the notes after them.", "structure": {"cell": {"a": 4.09, "b": 24.38, "c": 8.687}, "sites": [["Sr", "2a", 0, 0, 0.1904], ["Cd", "4c", -0.0163, 0.6967, 0.3562], ["O", "2a", 0, 0, 0.484], ["O", "2b", 0, 0.5, 0.01], ["O", "4c", -0.0039, 0.4387, 0.7048], ["O", "4c", 0.0129, 0.0887, 1.0159], ["O", "4c", 0.0016, 0.649, 0.8825], ["H", "4c", 0.0983, 0.973, 0.5524], ["H", "4c", -0.0328, 0.4357, 0.5939], ["H", "4c", 0.0213, 0.9102, 0.9052], ["H", "4c", -0.0011, 0.4007, 0.7445], ["H", "4c", 0.2037, 0.3609, 0.933], ["H", "4c", -0.0194, 0.4689, 0.08], ["H", "4c", 0.0053, 0.6887, 0.8699], ["H", "4c", 0.1932, 0.115, 1.037], ["Br", "4c", -0.032, 0.5854, 0.3089], ["Br", "4c", -0.0192, 0.8124, 0.4215], ["Br", "4c", -0.0143, 0.7848, 0.847]], "relaxed_in": "r²SCAN+rVV10", "starting_structure": "a measured one from the Crystallography Open Database"}, "values": {"sites": {"Sr": {"Vzz_1e21_V_per_m2": 3.24, "asymmetry": 0.43, "isotope": "87Sr", "quadrupole_coupling_size_MHz": 23.9, "highest_NQR_line_MHz": 3.92}, "Cd": {"Vzz_1e21_V_per_m2": -2.1, "asymmetry": 0.41}, "O1": {"Vzz_1e21_V_per_m2": -15.3, "asymmetry": 0.72, "isotope": "17O", "quadrupole_coupling_size_MHz": 9.46, "highest_NQR_line_MHz": 2.62}, "O2": {"Vzz_1e21_V_per_m2": -14.1, "asymmetry": 0.76, "isotope": "17O", "quadrupole_coupling_size_MHz": 8.71, "highest_NQR_line_MHz": 2.4}, "O3": {"Vzz_1e21_V_per_m2": -12.9, "asymmetry": 0.84, "isotope": "17O", "quadrupole_coupling_size_MHz": 7.99, "highest_NQR_line_MHz": 2.17}, "O4": {"Vzz_1e21_V_per_m2": -12.7, "asymmetry": 0.91, "isotope": "17O", "quadrupole_coupling_size_MHz": 7.83, "highest_NQR_line_MHz": 2.1}, "O5": {"Vzz_1e21_V_per_m2": -13.2, "asymmetry": 0.81, "isotope": "17O", "quadrupole_coupling_size_MHz": 8.18, "highest_NQR_line_MHz": 2.23}, "H1": {"Vzz_1e21_V_per_m2": 3.87, "asymmetry": 0.14, "isotope": "2H", "quadrupole_coupling_size_MHz": 0.267, "highest_NQR_line_MHz": 0.21}, "H2": {"Vzz_1e21_V_per_m2": 3.9, "asymmetry": 0.1, "isotope": "2H", "quadrupole_coupling_size_MHz": 0.27, "highest_NQR_line_MHz": 0.209}, "H3": {"Vzz_1e21_V_per_m2": 3.94, "asymmetry": 0.09, "isotope": "2H", "quadrupole_coupling_size_MHz": 0.272, "highest_NQR_line_MHz": 0.21}, "H4": {"Vzz_1e21_V_per_m2": 3.1, "asymmetry": 0.14, "isotope": "2H", "quadrupole_coupling_size_MHz": 0.214, "highest_NQR_line_MHz": 0.168}, "H5": {"Vzz_1e21_V_per_m2": 3.58, "asymmetry": 0.1, "isotope": "2H", "quadrupole_coupling_size_MHz": 0.247, "highest_NQR_line_MHz": 0.192}, "H6": {"Vzz_1e21_V_per_m2": 3.76, "asymmetry": 0.11, "isotope": "2H", "quadrupole_coupling_size_MHz": 0.26, "highest_NQR_line_MHz": 0.203}, "H7": {"Vzz_1e21_V_per_m2": 3.79, "asymmetry": 0.11, "isotope": "2H", "quadrupole_coupling_size_MHz": 0.262, "highest_NQR_line_MHz": 0.204}, "H8": {"Vzz_1e21_V_per_m2": 2.89, "asymmetry": 0.11, "isotope": "2H", "quadrupole_coupling_size_MHz": 0.2, "highest_NQR_line_MHz": 0.155}, "Br1": {"Vzz_1e21_V_per_m2": 14.0, "asymmetry": 0.65, "Vzz_axis": "at 43° to the line to its nearest atom, an H", "isotope": "79Br", "quadrupole_coupling_size_MHz": 105, "highest_NQR_line_MHz": 56.0}, "Br2": {"Vzz_1e21_V_per_m2": 5.08, "asymmetry": 0.67, "Vzz_axis": "at 39° to its shortest bond (to Cd)", "isotope": "79Br", "quadrupole_coupling_size_MHz": 37.9, "highest_NQR_line_MHz": 20.3}, "Br3": {"Vzz_1e21_V_per_m2": -13.7, "asymmetry": 0.72, "Vzz_axis": "at 25° to the line to its nearest atom, an H", "isotope": "79Br", "quadrupole_coupling_size_MHz": 102, "highest_NQR_line_MHz": 55.3}}}, "ground_state": {"method": "r²SCAN+rVV10", "program": "dft", "energy_above_hull_meV_per_atom": 0, "magnetic_order": "none"}, "notes_on_the_results": {"notes": ["By Löwdin's projections, Br1's p orbital along the axis of Vzz holds 1.83 electrons, and the two across it 1.91 each on average; Br2's p orbital along the axis of Vzz holds 1.86 electrons, and the two across it 1.89 each on average; Br3's p orbital along the axis of Vzz holds 1.92 electrons, and the two across it 1.85 each on average. These counts move charge from anions to cations, so they compare only between sites with like neighbours, and to about 0.03 electron. In our tests an imbalance of under 0.2 electron followed the gradient poorly.", "Where the asymmetry is near 1, Vzz's sign and axis say little."]}, "run_times": {"this_property": ["r²SCAN+rVV10 single point with electric field gradients (66 atoms, 56 k-points): 45 s on 16 vCPUs (AMD EPYC).", "r²SCAN+rVV10 single point (66 atoms, 56 k-points): 61 s on 16 vCPUs (AMD EPYC).", "Together these used 28 vCPU-minutes."]}}